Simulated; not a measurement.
{"formula": "Sc3CoGe2", "space_group": "Pnma", "property": "band gap", "method": {"name": "HSE06, without phonons or spin–orbit coupling", "program": "dft", "known_error": "In our tests HSE06 closed several narrow gaps, of up to 0.3 eV, and an optical one of 0.75 eV. A zero can also be false where the real crystal has a lower symmetry."}, "notes": ["The remaining notes are on the crystal's structure and ground state.", "r²SCAN puts the magnetic metals Cr, Fe and Co too low in energy beside many of their compounds, so one that has been made can seem unstable, most of all where that element is among its competing phases.", "r²SCAN can give a metal moments that are too large, or that the real one lacks, and can choose the wrong order."], "caution": "The crystal's structure or ground state is in some doubt; see the notes after the results.", "values": {"band_gap_eV": 0.0}, "structure": {"cell": {"a": 10.823, "b": 4.046, "c": 10.054}, "sites": [["Sc", "4c", 0.0511, 0.25, 0.1345], ["Sc", "4c", 0.231, 0.25, 0.8035], ["Sc", "4c", 0.3672, 0.25, 0.0653], ["Co", "4c", 0.1246, 0.25, 0.3816], ["Ge", "4c", 0.316, 0.25, 0.5043], ["Ge", "4c", 0.4935, 0.25, 0.8236]], "relaxed_in": "r²SCAN", "starting_structure": "a calculated one from the Alexandria database"}, "ground_state": {"method": "r²SCAN", "program": "dft", "energy_above_hull_meV_per_atom": 44, "band_gap_eV": 0.0, "magnetic_order": "ferrimagnetic", "kind_of_order_is_decided_in_this_method": false}, "notes_on_the_results": {"notes": ["Neither spin has a gap at the Fermi level in HSE06.", "The remaining notes are on the crystal's structure and ground state.", "The magnetic order is undecided, since the lowest states are too close to rank with confidence."]}, "run_times": {"this_property": ["HSE06 single point with band energies (24 atoms, 63 k-points, bands at 13 k-points, spin-polarised): 2.7 min on 32 vCPUs (AMD EPYC).", "HSE06 single point (24 atoms, 63 k-points, spin-polarised): 2.3 min on 32 vCPUs (AMD EPYC).", "Together these used 2.6 vCPU-hours."]}}